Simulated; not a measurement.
{"title": "A matched pair for the selective deposition of Mo: MoCl₅, with SiMe₂(C₂H₄CF₃)(NMe₂) as the inhibitor, on W(110) and on Si₃N₄", "precursor": "MoCl₅ [molybdenum pentachloride]", "inhibitor": "SiMe₂(C₂H₄CF₃)(NMe₂) [(dimethylamino)dimethyl(3,3,3-trifluoropropyl)silane]", "series": ["Selective deposition: MoCl₅ [molybdenum pentachloride], after each inhibitor, on two surfaces. The first is bare W(110), and the second is amorphous Si₃N₄ with 4.3 NH₂ and 4.3 NH per nm²"], "method": "Plane-wave PAW DFT, on periodic slabs. Learned potentials quenched any glass and proposed the poses and paths, and r²SCAN+rVV10 refined the lowest, so it gives the structures, bond lengths and charges. The other functionals' energies are single points on those structures, with hybrids only where the slab has a gap. A lower pose or path may exist, and only a few sorts of first reaction were searched. On a layer those were up to three sorts at what is left of the surface, and one attack on the inhibitor.", "known_errors": "Such calculations failed our test of whether they predict a measured selectivity. A kinetic rule, which we fixed beforehand, turned their energies into a call of growth on one surface, on the other, or with no selectivity. It was right for 22 of 50 published cases (44%), where always saying “no selectivity” is right for 25. Of the 25 selective cases it got 6 and had 3 backwards, and it called 9 of the other 25 selective. Where all the functionals agreed it was right for 19 of 38. On 24 further cases it got 11, as does that same guess. This tests the slabs, the energies and that rule together, and says nothing of any one energy's accuracy. The simpler comparisons of rates that are given here weren't tested themselves, and neither they nor the methods' agreement should be read as a forecast of whether or where a film grows. Each surface is one small, ideal patch, which is taken to stay as it is. A rate is that of the most reactive site that was found, however scarce, so a face with few such sites can seem as reactive as one with many. Steps, grain boundaries, dirt, later reactions, the precursor's decomposition in the gas and the growth of nuclei are left out, so a ratio of first steps' rates isn't a film's selectivity. This method's transition states missed our check against measurements: r²SCAN+rVV10 put 18 of 19, mostly of small molecules on silicon and metals, lower against the gas than experiments do, and was off by 0.38 eV on average (76% of their mean size, or 3.7 decades in a rate at 250 °C), and rev-vdW-DF2 by 0.30 eV (59%). A second check judged r²SCAN+rVV10's mean errors by pass marks that we fixed beforehand. Its measurements are mostly of small molecules, and its desorptions mostly of weakly bound ones, near 200 K. The 55 free-energy barriers to desorption from metals were 22% off, mostly too high, which passes, but is no better than guessing one value for all (rev-vdW-DF2 was 30% off, mostly too low, and misses). Without Au and Ag r²SCAN+rVV10's error is 32%, which would miss. The 31 on bare oxides and graphite were 18% off, which passes (rev-vdW-DF2 was 29% off, and misses). The 20 prefactors of desorption were 1.5 decades off, mostly too high, which only just passes, but is no better than guessing one value for all. The 16 free-energy barriers to a first reaction on metals were 26% off, mostly too low, which misses (rev-vdW-DF2 was 26% off, mostly too low, and misses). The 14 free-energy barriers to a layer's decomposition on metals were 51% off, mostly too high, which misses, and is no better than guessing one value for all (rev-vdW-DF2 was 50% off, and misses). The worst was four times too high, in a perfect layer that left its fragments no free site, and 3 more layers gave no value. The 10 chances that a precursor reacts at a collision were 4.2 decades off, too high in 8, which misses, and is no better than guessing one value for all (rev-vdW-DF2 was 4.0 decades off, too high in 8, and misses). About half of those references are our estimates from the dose that saturates a face, whereas the calculation is for its best site. The 12 chances that H₂ or CH₄ reacts at a collision with a metal were 1.6 decades off, too high in 12, which passes (rev-vdW-DF2 was 1.0 decades off, too high in 10, and passes). The 43 full layers' densities were 27% off, which misses. On metals the outcome was right for 42 of 43 molecules that react on heating, and 18 of 27 that leave whole, which misses. Another 5 of its slowest cases hadn't ended. No rate was checked for a precursor of Mo, Ru or Hf, on a native oxide, or for any precursor on a layer. The Si₃N₄ slab isn't in its lowest form. The values here count from the slab as it was prepared, unless they say otherwise.", "definitions": "Energies are electronic ones, in eV, with no zero-point term. A binding energy, a top and a reaction energy count from the surface and the molecule apart, and are negative where they lie lower. A reaction's top is its highest saddle, or what stands in for one, and its products may lie higher still. Its barrier is that top above the whole molecule's bound state, as it's given. No barrier was searched between that state and the gas or a path's start, so the desorption barrier is taken as the binding's size. A reaction's values are those of the site where its path was followed, and its product may lie lower at another. A table of the fastest reaction's rates takes each method's own fastest at each temperature. But on a layer each reaction's way in from the gas was followed too, and gives the top where it's the harder step. A layer's loss counts from the intact layer, with any co-reactant apart. It's that of one of the better-held molecules, so a weaker one may go sooner, and the last ones later. A method that has no value for it is given r²SCAN+rVV10's in the fates. Those and the uptakes are a freshly dosed layer's, before any co-reactant. A star marks what is bound to the surface, and ·H a molecule or ligand that has taken up a hydrogen.", "rates": {"about": "Rates are by transition-state theory, from each named method's energies on r²SCAN+rVV10's structures, with a value for each temperature. The spread is the range of the methods' logarithms. rev-vdW-DF2 and optB88-vdW are close kin, so their agreement shows little. Gases are ideal, with their translation, rigid rotation, symmetry number and spin. Calculated vibrations are r²SCAN+rVV10's harmonic ones, of the whole molecule and of the surface's light atoms that it engages. A small imaginary one counts as real, and any under 50 cm⁻¹ is raised to that. Vibrations from the clean face are r²SCAN+rVV10's harmonic ones for the same sort of state without the inhibitor, so they leave out any entropy that crowding takes. Estimated vibrations come from a rule of ours, which turns a gas's rigid motions into soft vibrations and is fitted to calculated ones, so their prefactors are only typical ones. On 919 calculated states, most of them outside that fit, it misses the free energy's thermal part by 12% on average (about 13-fold in a rate at 280 °C), and by far more with bulky ligands, so it's shifted to match a like calculated state where there is one. Every site is taken to cover 0.2 nm², to match the calculated one, to ignore its neighbours and to trap each molecule that strikes it while it's empty. Desorption follows from that by detailed balance. “At once” marks a constant over kT/h, about 10¹³ s⁻¹, where this theory fails and no spread is given. A reaction's rate is how fast an unreacted site is converted for good, if that were its only reaction. A product can fall back until its by-product leaves, or until a further step uses it up, which is assumed to take a second. Only the time that a site spends unreacted is counted, so a rate can exceed that step's. A reaction with no barrier, whose product lies below the bound molecule, is taken straight from the gas, with no wait as that molecule, so its rate is an upper limit. An H atom that splits off an arriving molecule on a metal is assumed not to return. The rate includes the wait for a molecule, so it can't exceed the collisions, and methods that all reach that limit may still differ on the barrier. Tunnelling, other conformers and a weakly bound molecule's free gliding are left out, so the spread isn't the whole error. These are single steps on an ideal face, and not rates of growth.", "celsius": [250, 400, 550], "pressures_Pa": {"inhibitor": 100}}, "surfaces": {"W(110)": {"is": "bare W(110)", "work_function_eV": {"r²SCAN+rVV10": 4.99}}, "Si₃N₄": {"is": "amorphous Si₃N₄ with 4.3 NH₂ and 4.3 NH per nm²", "note": "This is one patch of 1.2 nm² of one glass, whose sites differ from each other and from other patches'. Its top has tetrahedra that share an edge, which may be unusually reactive.", "slab's_band_edges_from_the_vacuum_eV": {"r²SCAN+rVV10": {"highest_filled": -4.53, "lowest_empty": -0.76}, "HSE06-D3(BJ)": {"highest_filled": -5.15, "lowest_empty": -0.75}}}}, "precursor_on_the_clean_surfaces": {"W(110)": {"cell": "1.13 nm², 64 atoms before the gas, 3×3 k-points and 510 eV", "doubts": ["Some of these results are doubtful; see the notes after them."], "whole_molecule": {"held_by": "4 bonds between its Mo and the face's W and 6 bonds between its Cl and the face's W", "shortest_distances_Å": {"its Mo to the face's W": 2.74, "its Cl to the face's W": 2.42}, "its_most_stretched_bond": "Mo–Cl, by 18%", "bader_charge_of_the_bound_molecule_e": -1.73, "binding_energy_eV": {"r²SCAN+rVV10": -6.79, "rev-vdW-DF2": -6.19, "optB88-vdW": -6.05, "spread": "0.74 eV (11%)"}, "vibrations": "calculated", "desorption": {"log10_prefactor_per_second_at_400_C": 18.0, "log10_rate_constant_per_second": {"r²SCAN+rVV10": [-46.1, -31.8, -22.7], "rev-vdW-DF2": [-40.3, -27.3, -19.1], "optB88-vdW": [-39.0, -26.3, -18.2], "spread": [7.1, 5.5, 4.5]}}}, "fastest_reaction_by_r²SCAN+rVV10_at_400_C": {"equation": "MoCl₅ → MoCl₄* + Cl*", "doubts": ["Some of these results are doubtful; see the notes after them."], "sort": "scission of its Mo–Cl bond", "lengths_at_its_top_Å": {"Mo–Cl, parting": 2.69}, "bader_charge_of_the_gas's_atoms_at_its_end_e": -1.92, "vibrations": "calculated", "log10_prefactor_per_second_at_400_C": 12.5, "notes_on_the_results": {"doubts": ["By r²SCAN+rVV10 at 400 °C its product mostly falls back, so its rate rests on the assumed further step, and would be higher if that is quicker, as when its parts move apart on the metal or one of them desorbs."]}}, "notes_on_the_results": {"doubts": ["The search for poses also met a reacted state (MoCl₅ → MoCl₃* + Cl* + Cl*) at about -7.4 eV in r²SCAN+rVV10, below the bound molecule and every product on the surface that is given. No path to it is given, so the molecule may be held more firmly than these values and rates suggest."]}}, "Si₃N₄": {"cell": "1.16 nm², 105 atoms before the gas, 1×1 k-points and 510 eV", "doubts": ["Some of these results are doubtful; see the notes after them."], "whole_molecule": {"held_by": "1 bond between its Mo and the face's N and 2 hydrogen bonds between its Cl and the face's H", "shortest_distances_Å": {"its Mo to the face's N": 1.88, "its Cl to the face's H": 2.08}, "its_most_stretched_bond": "Mo–Cl, by 10%", "bader_charge_of_the_bound_molecule_e": -0.68, "binding_energy_eV": {"r²SCAN+rVV10": -2.49, "rev-vdW-DF2": -2.27, "optB88-vdW": -2.47, "HSE06-D3(BJ)": -2.83, "spread": "0.56 eV (22%)"}, "vibrations": "calculated", "desorption": {"log10_prefactor_per_second_at_400_C": 18.3, "log10_rate_constant_per_second": {"r²SCAN+rVV10": [-4.3, 0.8, 3.9], "rev-vdW-DF2": [-2.2, 2.4, 5.2], "optB88-vdW": [-4.1, 0.9, 4.1], "HSE06-D3(BJ)": [-7.5, -1.8]}}}, "fastest_reaction_by_r²SCAN+rVV10_at_400_C": {"equation": "N–H* + MoCl₅ → N–MoCl₄* + HCl", "sort": "exchange of its Cl with the face's N–H", "lengths_at_its_top_Å": {"N–H, parting": 3.25, "Mo–Cl, parting": 3.53, "Mo–N, forming": 1.92}, "vibrations": "calculated", "log10_prefactor_per_second_at_400_C": 12.4, "notes_on_the_results": {"doubts": ["At its path's end the HCl has given its proton to another atom, so its desorption energy includes its forming again."]}}, "other_reactions": [{"equation": "MoCl₅ → MoCl₅*, with new covalent bonds", "notes_on_the_results": {"doubts": ["At 400 °C its product mostly falls back."]}}], "notes_on_the_results": {"doubts": ["One of the face's protons moved to, or well towards, another atom under the bound molecule. The binding includes that, and no barrier to it was searched for."]}}}, "inhibitor_on_the_clean_surfaces": {"W(110)": {"cell": "1.13 nm², 64 atoms before the gas, 3×3 k-points and 570 eV", "whole_molecule": {"held_by": "1 bond between its N and the face's W", "shortest_distances_Å": {"its N to the face's W": 2.43}, "its_most_stretched_bond": "Si–N, by 6%", "bader_charge_of_the_bound_molecule_e": -0.14, "binding_energy_eV": {"r²SCAN+rVV10": -1.53, "rev-vdW-DF2": -1.21}, "vibrations": "calculated", "desorption": {"log10_prefactor_per_second_at_400_C": 19.8, "log10_rate_constant_per_second": {"r²SCAN+rVV10": [5.7, 8.9, 10.8], "rev-vdW-DF2": [8.8, 11.3, 12.8], "optB88-vdW": [7.9, 10.6, 12.3], "spread": [3.1, 2.4, 2.0]}}}, "fastest_reaction_by_r²SCAN+rVV10_at_400_C": {"equation": "SiMe₂(C₂H₄CF₃)(NMe₂) → C₇H₁₅F₃NSi* + H*, by C–H scission", "doubts": ["Some of these results are doubtful; see the notes after them."], "sort": "scission of one of its C–H bonds", "lengths_at_its_top_Å": {"C–H, parting": 1.38}, "bader_charge_of_the_gas's_atoms_at_its_end_e": -1.13, "barrier_eV": {"r²SCAN+rVV10": 0.32, "rev-vdW-DF2": 0.34, "optB88-vdW": 0.43, "spread": "0.11 eV (34%)"}, "top_eV": {"r²SCAN+rVV10": -1.22, "rev-vdW-DF2": -0.87, "optB88-vdW": -0.87, "spread": "0.35 eV (29%)"}, "reaction_energy_eV": {"r²SCAN+rVV10": -2.58, "rev-vdW-DF2": -2.12, "optB88-vdW": -2.06, "spread": "0.52 eV (20%)"}, "vibrations": "calculated", "log10_prefactor_per_second_at_400_C": 12.4, "notes_on_the_results": {"doubts": ["By r²SCAN+rVV10 at 400 °C its H could return within a second, so its rate holds only if that H is carried off.", "Its reaction energy is that of a lower form of the product, to which no way was calculated."]}}, "log10_rate_of_the_fastest_reaction_per_site_per_second": {"r²SCAN+rVV10": [5.2, 5.2, 4.9], "rev-vdW-DF2": [5.2, 4.4], "optB88-vdW": [5.2, 4.4]}, "other_reactions": [{"equation": "SiMe₂(C₂H₄CF₃)(NMe₂) → SiMe₂(C₂H₄CF₃)* + NMe₂*", "doubts": ["Some of these results are doubtful; see the notes after them."], "r²SCAN+rVV10": {"top_eV": -0.93, "reaction_energy_eV": -2.55}, "notes_on_the_results": {"doubts": ["At 400 °C its product mostly falls back.", "Another proposed path, which might be lower, came to nothing in DFT.", "On its path the molecule comes near its periodic image, so the values include that contact.", "Its reaction energy is that of a lower form of the product, to which no way was calculated."]}}, {"equation": "SiMe₂(C₂H₄CF₃)(NMe₂) → SiC₆H₁₃NF₃* + CH₃*", "doubts": ["Some of these results are doubtful; see the notes after them."], "r²SCAN+rVV10": {"top_eV": -0.74, "reaction_energy_eV": -3.19}, "notes_on_the_results": {"doubts": ["Its reaction energy is that of a lower form of the product, to which no way was calculated."]}}]}, "Si₃N₄": {"cell": "1.16 nm², 105 atoms before the gas, 1×1 k-points and 570 eV", "whole_molecule": {"held_by": "1 hydrogen bond between its N and the face's H and 1 hydrogen bond between its F and the face's H", "shortest_distances_Å": {"its N to the face's H": 2.18, "its F to the face's H": 2.12}, "bader_charge_of_the_bound_molecule_e": -0.03, "binding_energy_eV": {"r²SCAN+rVV10": -0.9, "rev-vdW-DF2": -0.76, "optB88-vdW": -1.06, "HSE06-D3(BJ)": -0.9, "ωB97M-V": -0.96, "spread": "0.30 eV (33%)"}, "vibrations": "calculated", "desorption": {"log10_prefactor_per_second_at_400_C": 18.5, "log10_rate_constant_per_second": {"r²SCAN+rVV10": [11.2, 12.8, "at once"], "rev-vdW-DF2": [12.5, "at once", "at once"], "optB88-vdW": [9.6, 11.6, 12.9], "HSE06-D3(BJ)": [11.1, 12.8, "at once"], "ωB97M-V": [10.5, 12.3, "at once"], "spread": [2.9, null, null]}}}, "fastest_reaction_by_r²SCAN+rVV10_at_400_C": {"equation": "N–H* + SiMe₂(C₂H₄CF₃)(NMe₂) → N–SiMe₂(C₂H₄CF₃)* + HNMe₂", "sort": "exchange of its NMe₂ with the face's N–H", "lengths_at_its_top_Å": {"N–H, parting": 1.76, "H–N, forming": 1.06, "Si–N, forming": 2.52}, "barrier_eV": {"r²SCAN+rVV10": 1.38, "rev-vdW-DF2": 1.31, "optB88-vdW": 1.36, "HSE06-D3(BJ)": 1.36}, "top_eV": {"r²SCAN+rVV10": 0.49, "rev-vdW-DF2": 0.55, "optB88-vdW": 0.3, "HSE06-D3(BJ)": 0.46, "ωB97M-V": 0.44, "spread": "0.25 eV (51%)"}, "reaction_energy_with_the_by_product_in_the_gas_eV": {"r²SCAN+rVV10": -0.58, "rev-vdW-DF2": -0.49, "optB88-vdW": -0.68, "HSE06-D3(BJ)": -0.67, "ωB97M-V": -0.64, "spread": "0.19 eV (33%)"}, "desorption_barrier_of_the_by_product_eV": {"r²SCAN+rVV10": 0.44, "rev-vdW-DF2": 0.36, "optB88-vdW": 0.47, "HSE06-D3(BJ)": 0.49, "ωB97M-V": 0.46, "spread": "0.13 eV (30%)"}, "vibrations": "calculated", "log10_prefactor_per_second_at_400_C": 11.0}, "log10_rate_of_the_fastest_reaction_per_site_per_second": {"r²SCAN+rVV10": [-8.4, -7.1, -6.3], "rev-vdW-DF2": [-9.0, -7.6, -6.7], "optB88-vdW": [-6.6, -5.7, -5.2], "HSE06-D3(BJ)": [-8.1, -6.9, -6.1], "ωB97M-V": [-7.9, -6.8, -6.0], "spread": [2.4]}}}, "inhibitor_layers": {"W(110)": {"form": "a layer of SiC₆H₁₃NF₃ and CH₃ from SiMe₂(C₂H₄CF₃)(NMe₂), held by Si–W and N–W bonds (SiMe₂(C₂H₄CF₃)(NMe₂) → SiC₆H₁₃NF₃* + CH₃*)", "molecules_in_the_cell": 2, "height_Å": 6.5, "bonds_to_the_face_of_its_largest_fragment": {"Si–W": {"for_each_molecule": 2.5, "mean_Å": 2.72}, "N–W": {"for_each_molecule": 1.0, "mean_Å": 2.27}}, "share_of_the_face_hidden_from_above": 0.82, "widest_opening_from_above_Å": 2.2, "widest_opening_with_one_missing_Å": 6.1, "energy_of_adding_the_first_eV": {"r²SCAN+rVV10": -3.08, "rev-vdW-DF2": -2.64, "optB88-vdW": -2.53, "spread": "0.55 eV (18%)"}, "loss_by_heat": {"equation": "C₆H₁₃F₃NSi* → CH₃* + C₅H₁₀F₃NSi*", "doubts": ["Only the scission of one of each molecule's Si–C bonds was searched. Its other bonds may part far sooner.", "Some of these results are doubtful; see the notes after them."], "top_eV": {"r²SCAN+rVV10": 0.93, "rev-vdW-DF2": 0.88, "optB88-vdW": 0.89, "spread": "0.05 eV (5%)"}, "reaction_energy_eV": {"r²SCAN+rVV10": 0.66, "rev-vdW-DF2": 0.62, "optB88-vdW": 0.64, "spread": "0.04 eV (6%)"}, "vibrations": "calculated and estimated", "log10_rate_of_crossing_its_top_per_molecule_per_second": {"r²SCAN+rVV10": [4.3, 6.2, 7.5], "rev-vdW-DF2": [4.7, 6.5, 7.7], "optB88-vdW": [4.6, 6.5, 7.7], "spread": [0.4, 0.3, 0.2]}, "notes_on_the_results": {"doubts": ["By r²SCAN+rVV10 at 400 °C its product mostly falls back, so its rate of crossing is an upper limit on its decomposing by this path.", "In C₆H₁₃F₃NSi* → CH₃* + C₅H₁₀F₃NSi* nothing was followed to the gas. Its products lie where the path ended, which may be far above their lowest places. So the molecule may decompose nearly as fast as it crosses that top."]}}}, "Si₃N₄": {"no_layer": "No layer was built, since by r²SCAN+rVV10 the whole molecule leaves within a second even at 100 °C, and no reaction that was found would leave a lasting product within an hour at 1 kPa and up to 400 °C."}}, "precursor_on_a_full_layer": {"W(110)": {"note": "These take the layer as given, though r²SCAN+rVV10 doesn't show it to stay at 250 or 400 or 550 °C.", "cell": "1.48 nm², with 140 atoms in the slab and its layer, 2×2 k-points and a cutoff of 570 eV", "doubts": ["Some of these results are doubtful; see the notes after them."], "not_searched": ["No further reaction was searched, since in the learned potential the precursor reacts freely with the face itself.", "The products of scission of its Mo–Cl bond didn't keep their bonds as DFT relaxed them."], "whole_molecule": {"held_by": "bonding of its Mo to the face's W and bonding of its Cl to the face's W", "shortest_distances_Å": {"its Cl to the face's W": 2.45, "its Mo to the face's W": 2.54}, "height_of_its_Mo_above_the_undisturbed_layer's_highest_heavy_atom_Å": -5.0, "bader_charge_of_the_bound_molecule_e": -2.01, "binding_energy_eV": {"r²SCAN+rVV10": -5.93, "rev-vdW-DF2": -5.37, "optB88-vdW": -5.25, "spread": "0.68 eV (11%)"}, "vibrations": "estimated", "desorption": {"log10_prefactor_per_second_at_400_C": 18.7, "log10_rate_constant_per_second": {"r²SCAN+rVV10": [-37.7, -25.1, -17.2], "rev-vdW-DF2": [-32.3, -20.9, -13.7], "optB88-vdW": [-31.1, -20.0, -13.0], "spread": [6.6, 5.1, 4.2]}}}, "fastest_reaction_by_r²SCAN+rVV10_at_400_C": {"equation": "MoCl₅ → its products* (Mo–Cl parted)", "doubts": ["Some of these results are doubtful; see the notes after them."], "sort": "the reaction of a pose as DFT relaxed it", "reaction_energy_eV": {"r²SCAN+rVV10": -2.76, "rev-vdW-DF2": -2.18, "optB88-vdW": -2.4, "spread": "0.58 eV (21%)"}, "vibrations": "estimated", "notes_on_the_results": {"doubts": ["No barrier was found on the path to its product. By r²SCAN+rVV10 at 400 °C its product mostly falls back, so its rate rests on the assumed further step, and would be higher if that is quicker.", "That nothing hinders its way from the gas is the learned potential's finding alone."]}}, "log10_rate_of_the_fastest_reaction_per_site_per_second": {"r²SCAN+rVV10": [-30.6, -23.8, -19.4], "rev-vdW-DF2": [-30.7, -23.9, -19.5], "optB88-vdW": [-27.4, -21.3, -17.4], "spread": [3.3, 2.6, 2.1]}, "notes_on_the_results": {"doubts": ["The search moved inhibitors by up to 2.9 Å across the face, and the energies include that. No barrier to those moves was calculated, so the layer may block more than this shows."]}}}, "precursor_on_a_layer_with_one_molecule_missing": {"W(110)": {"note": "These take the layer as given, though r²SCAN+rVV10 doesn't show it to stay at 250 or 400 or 550 °C.", "cell": "1.48 nm², with 112 atoms in the slab and its layer, 2×2 k-points and a cutoff of 570 eV", "not_searched": ["No further reaction was searched, since in the learned potential the precursor reacts freely with the face itself."], "whole_molecule": {"held_by": "bonding of its Mo to the face's W and bonding of its Cl to the face's W", "shortest_distances_Å": {"its Mo to the face's W": 2.58}, "height_of_its_Mo_above_the_undisturbed_layer's_highest_heavy_atom_Å": -2.8, "bader_charge_of_the_bound_molecule_e": -2.07, "binding_energy_eV": {"r²SCAN+rVV10": -6.41, "rev-vdW-DF2": -5.88, "optB88-vdW": -5.77, "spread": "0.64 eV (10%)"}, "vibrations": "estimated", "desorption": {"log10_prefactor_per_second_at_400_C": 18.7, "log10_rate_constant_per_second": {"r²SCAN+rVV10": [-42.3, -28.7, -20.1], "rev-vdW-DF2": [-37.3, -24.8, -16.9], "optB88-vdW": [-36.1, -23.9, -16.1], "spread": [6.2, 4.8, 4.0]}}}, "fastest_reaction_by_r²SCAN+rVV10_at_400_C": {"equation": "MoCl₅ → its products* (Mo–Cl parted)", "doubts": ["Some of these results are doubtful; see the notes after them."], "sort": "the reaction of a pose as DFT relaxed it", "reaction_energy_eV": {"r²SCAN+rVV10": -7.15, "rev-vdW-DF2": -6.53, "optB88-vdW": -6.41, "spread": "0.74 eV (10%)"}, "vibrations": "estimated", "notes_on_the_results": {"doubts": ["No barrier was found on the path to its product, so its rate is an upper limit.", "That nothing hinders its way from the gas is the learned potential's finding alone."]}}, "log10_rate_of_the_fastest_reaction_per_site_per_second": {"r²SCAN+rVV10": [4.1, 4.1, 4.0], "rev-vdW-DF2": [4.1, 4.1, 4.0], "optB88-vdW": [4.1, 4.1, 4.0], "spread": [0.0, 0.0, 0.0]}, "other_reactions": [{"equation": "MoCl₅ → MoCl₄* + Cl*, where the product has changes beyond this equation (2 more Cl parted from the Mo)", "doubts": ["Some of these results are doubtful; see the notes after them."], "r²SCAN+rVV10": {"top_eV": -6.24, "reaction_energy_eV": -8.33}, "notes_on_the_results": {"doubts": ["Its saddle wasn't followed down to the reactants and the products.", "Other bonds changed too, or an inhibitor was pushed up, and the energies include that."]}}]}}, "comparison": {"about": "These are calculated steps on ideal slabs, and no forecast of whether or where a film grows, even where the methods agree. A rule that we built on such steps called 22 of 50 published cases of selective deposition rightly (44%), where always saying “no selectivity” gets 25. What follows comes from the same states as the rates above. The precursor's uptake is how often an empty site gains it for at least a second. Where the bound molecule stays that long, every collision is assumed to count, less any that a calculated saddle before that state turns back. Otherwise it's the collisions times the chance of its likeliest reaction that leaves its central atom there. It has a range where a product can fall back or carry that atom off, or where the whole molecule, if it ignored its neighbours, would fill most sites but leaves within a second, as the further step that uses that state up takes a second or no time. Where r²SCAN+rVV10 has a by-product leave within that second, its calculated exit is the further step, and gives no range. By our own criterion the inhibitor stays where a lone molecule takes the layer's form within 100 s at 100 Pa, and then can't return to the gas within a second. A form that loses an H to a metal, or an acidic one to a bare metallic nitride's N or a metal's adsorbed O (whose hop to the metal is assumed), stays instead unless it's over 0.2 eV uphill in free energy, with that H adsorbed or gone as H₂ at 0.1 Pa, and always where we lack the H's energy. The layer is then taken to be complete, unless heat removes one of its molecules, or takes one over the top of a scission on a metal (other than a β hydrogen's), within a second, which may only thin it, and the precursor then has no rate. Nor has it where a form that wouldn't last crosses such a top, or loses one of two fragments other than H, sooner than it returns to the gas. Otherwise, where no form stays the surface is taken to be clean, though a few molecules may still break there, and where only another form does, whose layer wasn't calculated, the precursor has no rate. A layer is full by our own cut-off on what a further molecule gains, and a missing molecule's site is as it was before the inhibitor came. Further bonds, cross-links and reactions of a molecule's leftover ligands are left out, and only a few sorts of loss were searched. A form that has given off a by-product is assumed not to return, though on a hydroxylated oxide it might, by taking a neighbouring OH's proton.", "the_inhibitor's_fate": {"W(110)": {"note": "These leave out a possible way of decomposing, which wasn't searched.", "r²SCAN+rVV10": ["thins or decomposes", "thins or decomposes", "thins or decomposes"], "rev-vdW-DF2": ["thins or decomposes", "thins or decomposes", "thins or decomposes"], "optB88-vdW": ["thins or decomposes", "thins or decomposes", "thins or decomposes"]}, "Si₃N₄": {"r²SCAN+rVV10": ["reacts too slowly to stay", "reacts too slowly to stay", "reacts too slowly to stay"], "rev-vdW-DF2": ["reacts too slowly to stay", "reacts too slowly to stay", "reacts too slowly to stay"], "optB88-vdW": ["reacts too slowly to stay", "reacts too slowly to stay", "reacts too slowly to stay"], "HSE06-D3(BJ)": ["reacts too slowly to stay", "reacts too slowly to stay", "reacts too slowly to stay"], "ωB97M-V": ["reacts too slowly to stay", "reacts too slowly to stay", "reacts too slowly to stay"]}}, "log10_of_the_precursor's_uptake_on_W(110)_over_that_on_Si₃N₄": {"without the inhibitor": {"r²SCAN+rVV10": [0.0, 0.1, 0.5], "rev-vdW-DF2": [0.0, 0.5, "0.4 to 1.4"], "optB88-vdW": [0.0, 0.0]}}, "at_400_C": {"the inhibitor": "By r²SCAN+rVV10, on W(110) the inhibitor thins or decomposes, and on Si₃N₄ it reacts too slowly to stay. On W(110) heat breaks up a better-held molecule of the layer in very roughly 10^-6 s (C₆H₁₃F₃NSi* → CH₃* + C₅H₁₀F₃NSi*, +0.7 eV), though its fragments may rejoin. What that leaves can differ from the calculated gap. On W(110) the layer's form comes from a reaction in which its Si–C bond parts, but a lone molecule mostly reacts by scission of one of its C–H bonds, from which no way to that form was calculated.", "without the inhibitor": "By r²SCAN+rVV10, on W(110) the precursor binds by 6.8 eV and stays, and is assumed to be taken up at every collision, which is an upper limit, as any barrier on its way in is left out. On Si₃N₄ the precursor is taken up by reacting (N–H* + MoCl₅ → N–MoCl₄* + HCl), at about 10^4 s⁻¹. On Si₃N₄ that uptake is an empty site's, but most sites hold the whole molecule, and so react at about 10^2 s⁻¹. Its calculated uptake is within tenfold on the two by all 3 methods. It's over 1 s⁻¹ on both by all 3 methods."}}, "run_times": {"about": "Measured hours of all the calculations that this pair draws on, most of which other records share. A card is a GPU.", "programs": ["dft", "dft", "PET-MAD-S 1.6.0", "simple-dftd3 1.7"], "r²SCAN+rVV10": {"core_hours": 1556.5}, "rev-vdW-DF2": {"core_hours": 136.91}, "optB88-vdW": {"core_hours": 123.06}, "HSE06-D3(BJ)": {"core_hours": 6.6, "card_hours": 0.06}, "ωB97M-V": {"core_hours": 34.83}, "searches, and other runs": {"core_hours": 240.1, "card_hours": 0.13}}}